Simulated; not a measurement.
{"series": "Selective deposition: imidazole on each surface", "what_changes": "the surface", "about": "These values are gathered from the members' own records, and the series may have further members that aren't given here. A pair of members is compared in the methods that have both. The methods disagree on it if two put it in opposite orders, each by more than any stated margin, and it's otherwise too close to tell if one is within that margin. Signs are counted likewise. A percentage is null where the mean size is within the margin. Agreement between methods doesn't show that they're right.", "quantities": [{"quantity": "the whole molecule's adsorption energy, in eV", "methods_and_checks": ["Plane-wave PAW DFT on slabs in the DFT code. Learned potentials proposed the structures, r²SCAN+rVV10 converged them, and any other method is a single point on those. Energies have no zero-point terms. The fastest of the searched reactions is taken for each member, by transition-state theory at 250 °C and 10 Pa, so its sort can change along the series. No rate can exceed the gas's collisions with a site. A star marks what is bound to the surface, and an amorphous face is one small patch, whose sites may not be typical. A product can fall back until its by-product leaves, or until a further step uses it up, which is assumed to take a second. An H atom that splits off an arriving molecule on a metal is assumed not to return. This method's transition states missed our check against measurements: r²SCAN+rVV10 put 18 of 19, mostly of small molecules on silicon and metals, lower against the gas than experiments do, and was off by 0.38 eV on average (76% of their mean size, or 3.7 decades in a rate at 250 °C), and rev-vdW-DF2 by 0.30 eV (59%). A second check judged r²SCAN+rVV10's mean errors by pass marks that we fixed beforehand. Its measurements are mostly of small molecules, and its desorptions mostly of weakly bound ones, near 200 K. The 55 free-energy barriers to desorption from metals were 22% off, mostly too high, which passes, but is no better than guessing one value for all (rev-vdW-DF2 was 30% off, mostly too low, and misses). Without Au and Ag r²SCAN+rVV10's error is 32%, which would miss. The 31 on bare oxides and graphite were 18% off, which passes (rev-vdW-DF2 was 29% off, and misses). The 20 prefactors of desorption were 1.5 decades off, mostly too high, which only just passes, but is no better than guessing one value for all. The 16 free-energy barriers to a first reaction on metals were 26% off, mostly too low, which misses (rev-vdW-DF2 was 26% off, mostly too low, and misses). The 14 free-energy barriers to a layer's decomposition on metals were 51% off, mostly too high, which misses, and is no better than guessing one value for all (rev-vdW-DF2 was 50% off, and misses). The worst was four times too high, in a perfect layer that left its fragments no free site, and 3 more layers gave no value. The 10 chances that a precursor reacts at a collision were 4.2 decades off, too high in 8, which misses, and is no better than guessing one value for all (rev-vdW-DF2 was 4.0 decades off, too high in 8, and misses). About half of those references are our estimates from the dose that saturates a face, whereas the calculation is for its best site. The 12 chances that H₂ or CH₄ reacts at a collision with a metal were 1.6 decades off, too high in 12, which passes (rev-vdW-DF2 was 1.0 decades off, too high in 10, and passes). The 43 full layers' densities were 27% off, which misses. On metals the outcome was right for 42 of 43 molecules that react on heating, and 18 of 27 that leave whole, which misses. Another 5 of its slowest cases hadn't ended. No rate was checked for a precursor of Mo, Ru or Hf, on a native oxide, or for any precursor on a layer. These are calculated steps on ideal slabs, and no forecast of whether or where a film grows, even where the methods agree. A rule that we built on such steps called 22 of 50 published cases of selective deposition rightly (44%), where always saying “no selectivity” gets 25."], "members": [{"member": "amorphous Al₂O₃ with 7.2 OH per nm²", "r²SCAN+rVV10": -1.55, "rev-vdW-DF2": -1.46, "optB88-vdW": -1.58, "HSE06-D3(BJ)": -1.52, "ωB97M-V": -1.59}, {"member": "amorphous HfO₂ with 6.7 OH per nm²", "r²SCAN+rVV10": -1.52, "rev-vdW-DF2": -1.34, "optB88-vdW": -1.53, "HSE06-D3(BJ)": -1.57, "ωB97M-V": -1.63}, {"member": "amorphous SiO₂ with 4.1 OH per nm²", "r²SCAN+rVV10": -1.29, "rev-vdW-DF2": -1.28, "optB88-vdW": -1.43, "ωB97M-V": -1.26}, {"member": "bare Cu(111)", "r²SCAN+rVV10": -1.03, "rev-vdW-DF2": -0.83, "optB88-vdW": -0.88}, {"member": "bare Mo(110)", "r²SCAN+rVV10": -2.56, "rev-vdW-DF2": -2.28, "optB88-vdW": -2.16}, {"member": "bare Ru(0001)", "r²SCAN+rVV10": -2.03, "rev-vdW-DF2": -1.7, "optB88-vdW": -1.55}, {"member": "bare TiN(100)", "r²SCAN+rVV10": -1.14, "rev-vdW-DF2": -1.03, "optB88-vdW": -1.11}, {"member": "bare W(110)", "r²SCAN+rVV10": -2.85, "rev-vdW-DF2": -2.49, "optB88-vdW": -2.32}, {"member": "methylated amorphous SiO₂ (a model of SiOCH), with 2.8 Si–CH₃ and 1.4 OH per nm²", "r²SCAN+rVV10": -1.08, "rev-vdW-DF2": -1.04, "optB88-vdW": -1.2, "HSE06-D3(BJ)": -1.13, "ωB97M-V": -1.06}]}, {"quantity": "the energy of the fastest reaction's top, from the reactants, in eV", "methods_and_checks": ["Plane-wave PAW DFT on slabs in the DFT code. Learned potentials proposed the structures, r²SCAN+rVV10 converged them, and any other method is a single point on those. Energies have no zero-point terms. The fastest of the searched reactions is taken for each member, by transition-state theory at 250 °C and 10 Pa, so its sort can change along the series. No rate can exceed the gas's collisions with a site. A star marks what is bound to the surface, and an amorphous face is one small patch, whose sites may not be typical. A product can fall back until its by-product leaves, or until a further step uses it up, which is assumed to take a second. An H atom that splits off an arriving molecule on a metal is assumed not to return. This method's transition states missed our check against measurements: r²SCAN+rVV10 put 18 of 19, mostly of small molecules on silicon and metals, lower against the gas than experiments do, and was off by 0.38 eV on average (76% of their mean size, or 3.7 decades in a rate at 250 °C), and rev-vdW-DF2 by 0.30 eV (59%). A second check judged r²SCAN+rVV10's mean errors by pass marks that we fixed beforehand. Its measurements are mostly of small molecules, and its desorptions mostly of weakly bound ones, near 200 K. The 55 free-energy barriers to desorption from metals were 22% off, mostly too high, which passes, but is no better than guessing one value for all (rev-vdW-DF2 was 30% off, mostly too low, and misses). Without Au and Ag r²SCAN+rVV10's error is 32%, which would miss. The 31 on bare oxides and graphite were 18% off, which passes (rev-vdW-DF2 was 29% off, and misses). The 20 prefactors of desorption were 1.5 decades off, mostly too high, which only just passes, but is no better than guessing one value for all. The 16 free-energy barriers to a first reaction on metals were 26% off, mostly too low, which misses (rev-vdW-DF2 was 26% off, mostly too low, and misses). The 14 free-energy barriers to a layer's decomposition on metals were 51% off, mostly too high, which misses, and is no better than guessing one value for all (rev-vdW-DF2 was 50% off, and misses). The worst was four times too high, in a perfect layer that left its fragments no free site, and 3 more layers gave no value. The 10 chances that a precursor reacts at a collision were 4.2 decades off, too high in 8, which misses, and is no better than guessing one value for all (rev-vdW-DF2 was 4.0 decades off, too high in 8, and misses). About half of those references are our estimates from the dose that saturates a face, whereas the calculation is for its best site. The 12 chances that H₂ or CH₄ reacts at a collision with a metal were 1.6 decades off, too high in 12, which passes (rev-vdW-DF2 was 1.0 decades off, too high in 10, and passes). The 43 full layers' densities were 27% off, which misses. On metals the outcome was right for 42 of 43 molecules that react on heating, and 18 of 27 that leave whole, which misses. Another 5 of its slowest cases hadn't ended. No rate was checked for a precursor of Mo, Ru or Hf, on a native oxide, or for any precursor on a layer. These are calculated steps on ideal slabs, and no forecast of whether or where a film grows, even where the methods agree. A rule that we built on such steps called 22 of 50 published cases of selective deposition rightly (44%), where always saying “no selectivity” gets 25."], "members": [{"member": "amorphous Al₂O₃ with 7.2 OH per nm²", "note": "OH* + imidazole → N₂C₃H₃* + H₂O. In r²SCAN+rVV10 its products lie 1.02 eV above that top, which can matter more to its rate.", "r²SCAN+rVV10": -0.09, "rev-vdW-DF2": 0.08, "optB88-vdW": -0.03, "HSE06-D3(BJ)": -0.09, "ωB97M-V": -0.05}, {"member": "amorphous HfO₂ with 6.7 OH per nm²", "note": "OH* + imidazole → N₂C₃H₃* + H₂O. Another reaction is quicker, but mostly turns back (imidazole → N₂C₃H₃* + H*, by N–H scission).", "r²SCAN+rVV10": -0.15, "rev-vdW-DF2": 0.02, "optB88-vdW": -0.12, "HSE06-D3(BJ)": -0.22, "ωB97M-V": -0.16}, {"member": "amorphous SiO₂ with 4.1 OH per nm²", "note": "OH* + imidazole → N₂C₃H₃* + H₂O.", "r²SCAN+rVV10": 0.8, "rev-vdW-DF2": 0.78, "optB88-vdW": 0.7, "HSE06-D3(BJ)": 0.85, "ωB97M-V": 0.91}, {"member": "bare Cu(111)", "note": "imidazole → C₃H₃N₂* + H*, by C–H scission.", "r²SCAN+rVV10": 0.05, "rev-vdW-DF2": 0.36, "optB88-vdW": 0.42}, {"member": "bare Mo(110)", "note": "imidazole → C₃H₃N₂* + H*, by C–H scission. A path with no barrier was found."}, {"member": "bare Ru(0001)", "note": "imidazole → C₃H₃N₂* + H*, by C–H scission. Another proposed path, which might be lower, came to nothing in DFT.", "r²SCAN+rVV10": -1.61, "rev-vdW-DF2": -1.31, "optB88-vdW": -1.16}, {"member": "bare TiN(100)", "note": "imidazole → C₃H₃N₂* + H*, by C–H scission, on the face's metal atoms. Another reaction is quicker, but mostly turns back (imidazole → N₂C₃H₃* + H*, by N–H scission, with the H going to the face's N).", "r²SCAN+rVV10": -0.08, "rev-vdW-DF2": 0.14, "optB88-vdW": 0.03}, {"member": "bare W(110)", "note": "imidazole → N₂C₃H₃* + H*, by N–H scission.", "r²SCAN+rVV10": -1.78, "rev-vdW-DF2": -1.38, "optB88-vdW": -1.13}, {"member": "methylated amorphous SiO₂ (a model of SiOCH), with 2.8 Si–CH₃ and 1.4 OH per nm²", "note": "OH* + imidazole → N₂C₃H₃* + H₂O.", "r²SCAN+rVV10": 1.32, "rev-vdW-DF2": 1.32, "optB88-vdW": 1.25, "HSE06-D3(BJ)": 1.34, "ωB97M-V": 1.38}]}, {"quantity": "the fastest reaction's barrier from the bound molecule, in eV"}, {"quantity": "the fastest reaction's effective free-energy barrier G at 250 °C and 10 Pa, in eV, such that its rate for a site is (kT/h) exp(−G/kT)", "methods_and_checks": ["Plane-wave PAW DFT on slabs in the DFT code. Learned potentials proposed the structures, r²SCAN+rVV10 converged them, and any other method is a single point on those. Energies have no zero-point terms. The fastest of the searched reactions is taken for each member, by transition-state theory at 250 °C and 10 Pa, so its sort can change along the series. No rate can exceed the gas's collisions with a site. A star marks what is bound to the surface, and an amorphous face is one small patch, whose sites may not be typical. A product can fall back until its by-product leaves, or until a further step uses it up, which is assumed to take a second. An H atom that splits off an arriving molecule on a metal is assumed not to return. This method's transition states missed our check against measurements: r²SCAN+rVV10 put 18 of 19, mostly of small molecules on silicon and metals, lower against the gas than experiments do, and was off by 0.38 eV on average (76% of their mean size, or 3.7 decades in a rate at 250 °C), and rev-vdW-DF2 by 0.30 eV (59%). A second check judged r²SCAN+rVV10's mean errors by pass marks that we fixed beforehand. Its measurements are mostly of small molecules, and its desorptions mostly of weakly bound ones, near 200 K. The 55 free-energy barriers to desorption from metals were 22% off, mostly too high, which passes, but is no better than guessing one value for all (rev-vdW-DF2 was 30% off, mostly too low, and misses). Without Au and Ag r²SCAN+rVV10's error is 32%, which would miss. The 31 on bare oxides and graphite were 18% off, which passes (rev-vdW-DF2 was 29% off, and misses). The 20 prefactors of desorption were 1.5 decades off, mostly too high, which only just passes, but is no better than guessing one value for all. The 16 free-energy barriers to a first reaction on metals were 26% off, mostly too low, which misses (rev-vdW-DF2 was 26% off, mostly too low, and misses). The 14 free-energy barriers to a layer's decomposition on metals were 51% off, mostly too high, which misses, and is no better than guessing one value for all (rev-vdW-DF2 was 50% off, and misses). The worst was four times too high, in a perfect layer that left its fragments no free site, and 3 more layers gave no value. The 10 chances that a precursor reacts at a collision were 4.2 decades off, too high in 8, which misses, and is no better than guessing one value for all (rev-vdW-DF2 was 4.0 decades off, too high in 8, and misses). About half of those references are our estimates from the dose that saturates a face, whereas the calculation is for its best site. The 12 chances that H₂ or CH₄ reacts at a collision with a metal were 1.6 decades off, too high in 12, which passes (rev-vdW-DF2 was 1.0 decades off, too high in 10, and passes). The 43 full layers' densities were 27% off, which misses. On metals the outcome was right for 42 of 43 molecules that react on heating, and 18 of 27 that leave whole, which misses. Another 5 of its slowest cases hadn't ended. No rate was checked for a precursor of Mo, Ru or Hf, on a native oxide, or for any precursor on a layer. These are calculated steps on ideal slabs, and no forecast of whether or where a film grows, even where the methods agree. A rule that we built on such steps called 22 of 50 published cases of selective deposition rightly (44%), where always saying “no selectivity” gets 25."], "members": [{"member": "amorphous Al₂O₃ with 7.2 OH per nm²", "note": "OH* + imidazole → N₂C₃H₃* + H₂O. In r²SCAN+rVV10 its products lie 1.02 eV above that top, which can matter more to its rate. In r²SCAN+rVV10 that rate is 10^-6.7 s⁻¹.", "rev-vdW-DF2": 2.02, "HSE06-D3(BJ)": 1.9, "ωB97M-V": 1.99}, {"member": "amorphous HfO₂ with 6.7 OH per nm²", "note": "OH* + imidazole → N₂C₃H₃* + H₂O. Another reaction is quicker, but mostly turns back (imidazole → N₂C₃H₃* + H*, by N–H scission). In r²SCAN+rVV10 that rate is 10^-0.1 s⁻¹.", "rev-vdW-DF2": 1.48, "optB88-vdW": 1.4, "HSE06-D3(BJ)": 1.33, "ωB97M-V": 1.44}, {"member": "amorphous SiO₂ with 4.1 OH per nm²", "note": "OH* + imidazole → N₂C₃H₃* + H₂O. In r²SCAN+rVV10 that rate is 10^-8.7 s⁻¹.", "r²SCAN+rVV10": 2.26, "rev-vdW-DF2": 2.23, "optB88-vdW": 2.22, "HSE06-D3(BJ)": 2.32, "ωB97M-V": 2.37}, {"member": "bare Cu(111)", "note": "imidazole → C₃H₃N₂* + H*, by C–H scission. In r²SCAN+rVV10 that rate is 10^0.5 s⁻¹. By r²SCAN+rVV10 at 250 °C its H could return within a second, so its rate holds only if that H is carried off.", "r²SCAN+rVV10": 1.3, "rev-vdW-DF2": 1.61, "optB88-vdW": 1.67}, {"member": "bare Mo(110)", "note": "imidazole → C₃H₃N₂* + H*, by C–H scission. A path with no barrier was found. In r²SCAN+rVV10 that rate is 10^4.4 s⁻¹. Even unreacted, the molecule stays bound for over a second.", "r²SCAN+rVV10": 0.89, "rev-vdW-DF2": 0.89, "optB88-vdW": 0.89}, {"member": "bare Ru(0001)", "note": "imidazole → C₃H₃N₂* + H*, by C–H scission. Another proposed path, which might be lower, came to nothing in DFT. In r²SCAN+rVV10 that rate is 10^4.4 s⁻¹. Even unreacted, the molecule stays bound for over a second.", "r²SCAN+rVV10": 0.89, "rev-vdW-DF2": 0.89, "optB88-vdW": 0.89}, {"member": "bare TiN(100)", "note": "imidazole → C₃H₃N₂* + H*, by C–H scission, on the face's metal atoms. Another reaction is quicker, but mostly turns back (imidazole → N₂C₃H₃* + H*, by N–H scission, with the H going to the face's N). No value is given, since a reaction is crossed far faster than any lasts, so that the rate would rest on what happens next."}, {"member": "bare W(110)", "note": "imidazole → N₂C₃H₃* + H*, by N–H scission. In r²SCAN+rVV10 that rate is 10^4.3 s⁻¹. Even unreacted, the molecule stays bound for over a second.", "r²SCAN+rVV10": 0.9, "rev-vdW-DF2": 0.92, "optB88-vdW": 0.97}, {"member": "methylated amorphous SiO₂ (a model of SiOCH), with 2.8 Si–CH₃ and 1.4 OH per nm²", "note": "OH* + imidazole → N₂C₃H₃* + H₂O. In r²SCAN+rVV10 that rate is 10^-12.8 s⁻¹.", "r²SCAN+rVV10": 2.69, "rev-vdW-DF2": 2.69, "optB88-vdW": 2.62, "HSE06-D3(BJ)": 2.71, "ωB97M-V": 2.75}]}]}